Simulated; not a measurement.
{"formula": "Ti2CuBi3", "space_group": "P-4m2", "property": "optical response and colour of a metal", "method": {"name": "r²SCAN", "program": "dft", "known_error": "In our tests on 21 metals, its reflectance near 633 nm missed the measured one by 4 percentage points in the median, but by 19 to 28 in copper, TiN and AuAl₂, and in an earlier test by 38 in VN."}, "notes": ["The spectrum is that of independent particles, without local fields or spin–orbit coupling. The free electrons' damping isn't calculated, but taken as 0.1 eV. The transitions between bands are smeared by 0.1 eV, and their lifetimes, which would smooth peaks and dips, are left out.", "A reflectance is a flat surface's at normal incidence, and the colour is that of its mirror reflection in daylight. They and ε are means over polarisations. The film is free-standing and has that mean ε, and the sunlight is AM1.5G. The sphere is far smaller than the wavelength, and a value for a range is a mean over photon energy. The dip is the lowest clear local minimum from 390 to 750 nm, and its place is only rough.", "These are the figures of the magnetic order that is given, and can change much with that order. The plasma energy and colour can be far off if the moments are false.", "The lowest plasmon is taken as the first energy at which ε₁ rises through zero with an ε₂ under 2, or under 5 if that zero is sharp. The strongest peak of energy loss can lie far higher. Over 8 eV ε₁ often grazes zero, so the plasmon can be many eV wide, and another zero could have counted. Its energy hasn't been tested against measurement."], "caution": "The crystal's structure or ground state is in some doubt; see the notes after the results.", "structure": {"cell": {"a": 3.91, "c": 8.504}, "sites": [["Ti", "2g", 0, 0.5, 0.2605], ["Cu", "1a", 0, 0, 0], ["Bi", "1b", 0.5, 0.5, 0], ["Bi", "2g", 0, 0.5, 0.6296]], "relaxed_in": "r²SCAN", "starting_structure": "a guess, made by putting other elements into a known structure and scaling its cell"}, "values": {"unscreened_plasma_energy_of_free_electrons_eV": 3.39, "least_unscreened_plasma_energy_over_polarisations_eV": 1.67, "polarisation_of_plasmon_and_onset": "across c", "lowest_plasmon_eV": 16.22, "interband_onset_eV": null, "reflectance_percent": {"450 nm": 57, "550 nm": 56, "633 nm": 53, "650 nm": 53}, "permittivity_at_633_nm": {"ε1": 12, "ε2": 25}, "dip_in_reflectance": {"wavelength_nm": 420, "reflectance_percent": 55}, "interband_ε2": {"0.5 eV": 40, "0.75 eV": 35, "1 eV": 25, "1.25 eV": 23, "1.5 eV": 26, "2 eV": 26, "3 eV": 23, "5 eV": 9.1}, "colour_CIELAB": {"L*": 80, "a*": -3, "b*": -1, "C*": 3}, "sunlight_absorbed_by_an_opaque_piece_percent": 44, "daylight_through_a_10_nm_film_percent": 15, "width_of_hyperbolic_range_eV": 0.0, "absorption_of_a_small_sphere_in_water_um2_per_um3": {"400 to 700 nm": 9.3, "700 to 1350 nm": 4.4}, "mean_interband_ε2_from_800_to_2500_nm": 29}, "ground_state": {"method": "r²SCAN", "program": "dft", "energy_above_hull_meV_per_atom": 124, "magnetic_order": "ferromagnetic", "kind_of_order_is_decided_in_this_method": false}, "notes_on_the_results": {"notes": ["The free electrons' plasma energy is 3.39 eV (4.0 across c and 1.7 along c). The plasmon is given for light polarised across c, where the crystal conducts best. That polarisation's ε₁ first rises through zero at 1.01 eV, but with an ε₂ of 23 that is too damped to count as a plasmon. The lowest zero that is sharp, or has little loss, is the plasmon at 16.22 eV.", "Up to 8 eV, the mean ε₂ of the transitions between bands has a local peak of 32 at 2.4 eV. For light polarised across c, the ε₂ of the transitions between bands is already over 1 at 0.3 eV, the lowest energy that is looked at, so no onset is given. A clear window, in which it stays under 1 just above the plasmon, is looked for only where the plasmon lies under 5 eV.", "At 633 nm, depending on the polarisation, it reflects 51% across c and 56% along c, a contrast of 4 points by the unrounded values.", "The absorption of a small sphere of it in water has no strong, clear peak between 0.5 and 5 eV, but rises to 57 μm² per μm³ by 5 eV. The sphere's plasmon needs ε₁ near −3.5 and a small ε₂.", "From 0.3 eV, the lowest energy that is looked at, to 1.00 eV, ε₁ is negative for one polarisation and positive for another, and that is the widest of several such stretches. But to count as hyperbolic it has to be larger in size than ε₂ in both, and no such range is 0.05 eV wide. Within that stretch it comes nearest at 0.46 eV, where ε is −48 + 54i across c and 35 + 48i along c.", "The remaining notes are on the crystal's structure and ground state.", "The magnetic order is undecided, since the lowest states are too close to rank with confidence. DFT often gives a metal weak moments that the real one lacks, so this one's may not be real."]}, "run_times": {"this_property": ["r²SCAN single point with independent-particle optics (6 atoms, 800 k-points, 400-point k-mesh for the optics, 94 bands, k·p interpolation between the k-points, spin-polarised): 2.2 min on 4 vCPUs (AMD EPYC)."]}}